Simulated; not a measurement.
{"formula": "Rb2LiNpCl6", "space_group": "C2/m", "property": "electric field gradients and quadrupole couplings", "method": {"name": "r²SCAN+U (U = 1 eV on Np)", "program": "dft", "known_error": "In our tests on 74 crystals, none a known magnet or with a U, 83 quadrupole couplings lay typically 10% from the measured ones, but small ones can be far off, and in four salts with nearly degenerate d orbitals Fe's Mössbauer splittings were mostly 1.6 to 3 times too large."}, "notes": ["The gradients are for atoms at rest. Vzz is the tensor's principal value of largest size. A coupling is the size of eQVzz/h, for the isotope's tabulated quadrupole moment Q (Stone, IAEA, INDC(NDS)-0833, 2021). A site's number counts its element's sites in the structure's order.", "Spin–orbit coupling is left out, which can move the gradients at and beside Np. In our tests it moved some heavy elements' by next to nothing, and Bi's in Bi₂Se₃ by over half.", "The gradients are those of the magnetic state, whose order, uneven filling of the orbitals or slight distortion can give a site a gradient or an asymmetry that the structure's symmetry forbids. Where it makes a site's atoms differ, the largest is given. An NQR line leaves out the hyperfine field of that order, which would split it.", "The remaining notes are on the crystal's structure and ground state.", "The ground state's moments on neptunium are the spins alone, without the orbital moments that spin–orbit coupling brings. The real moments on neptunium, and their order, may be quite different, or they may vanish.", "With spin–orbit coupling a gap in r²SCAN+U is usually too narrow, so it needn't be nearer the real one than the gap without.", "r²SCAN+U can choose the wrong magnetic order, or give one to a crystal that really has none."], "caution": "Some of these results are doubtful; see the notes after them.", "values": {"sites": {"Rb": {"Vzz_1e21_V_per_m2": -1.26, "asymmetry": 0.3, "isotope": "87Rb", "quadrupole_coupling_size_MHz": 4.06, "highest_NQR_line_MHz": 2.06}, "Li": {"Vzz_1e21_V_per_m2": 0.013, "asymmetry": 0.91, "isotope": "7Li", "quadrupole_coupling_size_MHz": 0.013, "highest_NQR_line_MHz": 0.007}, "Np": {"Vzz_1e21_V_per_m2": null}, "Cl1": {"Vzz_1e21_V_per_m2": 3.0, "asymmetry": 0.33, "Vzz_axis": "towards a neighbouring Np", "isotope": "35Cl", "quadrupole_coupling_size_MHz": 5.92, "highest_NQR_line_MHz": 3.02}, "Cl2": {"Vzz_1e21_V_per_m2": 3.4, "asymmetry": 0.11, "Vzz_axis": "towards a neighbouring Np", "isotope": "35Cl", "quadrupole_coupling_size_MHz": 6.72, "highest_NQR_line_MHz": 3.37}}}, "structure": {"cell": {"a": 12.847, "b": 7.451, "c": 7.492, "beta": 125.65}, "sites": [["Rb", "4i", 0.2505, 0, 0.7574], ["Li", "2a", 0, 0, 0], ["Np", "2d", 0, 0.5, 0.5], ["Cl", "4i", 0.2418, 0, 0.3064], ["Cl", "8j", 0.0343, 0.2421, 0.7897]], "relaxed_in": "r²SCAN+U (U = 1 eV on Np)", "starting_structure": "a calculated one from the Alexandria database"}, "ground_state": {"method": "r²SCAN+U", "program": "dft", "energy_above_hull_meV_per_atom": 37, "magnetic_order": "ferromagnetic", "kind_of_order_is_decided_in_this_method": false}, "notes_on_the_results": {"notes": ["In 10²¹ V/m², Vzz comes out as −2.16 (asymmetry 0.94) at Np. That isn't given as a value, since the f shell may be partly filled, and this calculation can't be relied on for which of its orbitals are filled.", "By Löwdin's projections, Cl1's p orbital along the axis of Vzz holds 1.81 electrons, and the two across it 1.89 each on average; Cl2's p orbital along the axis of Vzz holds 1.81 electrons, and the two across it 1.89 each on average. These counts move charge from anions to cations, so they compare only between sites with like neighbours, and to about 0.03 electron. In our tests an imbalance of under 0.2 electron followed the gradient poorly.", "Where the asymmetry is near 1, Vzz's sign and axis say little.", "The remaining notes are on the crystal's structure and ground state.", "The crystal's relaxation moved far from the starting structure.", "The crystal's relaxation began in space group Fm-3m with 10 atoms in the primitive cell, and didn't keep that symmetry.", "The magnetic order is undecided, since the lowest states are too close to rank with confidence. The spins lie 7.4 Å or more apart and hardly couple, so they would be paramagnetic at all but the lowest temperatures.", "The electrons with a U may settle in several states, and this is the lowest that a search found in this cell. An order of f orbitals can distort a crystal far more here than it really does."]}, "run_times": {"this_property": ["r²SCAN+U single point with electric field gradients (10 atoms, 128 k-points, spin-polarised): 12 s on 16 vCPUs (AMD EPYC).", "r²SCAN+U single point (10 atoms, 128 k-points, spin-polarised): 28 s on 16 vCPUs (Intel Xeon).", "Together these used 11 vCPU-minutes."]}}